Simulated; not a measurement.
{"formula": "Pb4Ga4GeS12", "space_group": "P-42_1c", "property": "relaxed structure and ground state", "method": {"name": "r²SCAN+D4", "program": "dft", "in_general": "The crystal is relaxed with density functional theory in a plane-wave PAW code, using r²SCAN+D4, with spin. That is r²SCAN, a meta-GGA functional, with the D4 correction for dispersion forces. DFT starts from a learned potential's guess (PET-MAD or PET-OMat) where that lies near the starting structure, and from the starting structure too where the guess goes far. A few collinear magnetic orders are tried wherever a moment survives, and the relaxation keeps the starting symmetry unless such an order lowers it. All this is at 0 K, for perfectly ordered crystals, without zero-point energy, spin–orbit coupling or a Hubbard U. D4 adds an attraction between pairs of atoms, whose strength goes by their elements, their numbers of neighbours and their estimated charges, and a term for triples. For many elements the pairs' strength can change abruptly with the number of neighbours, which put steps of up to 40 meV per atom in the energies of their measured crystals as we scaled the cells. Such steps turned up with Be, Na, Mg, K, Ca, Cr, Mn, Fe, Co, Ni, Rb, Sr, Tc, Ru, Pd, In, Sn, Cs, Ba, Eu, Re, Os, Tl and Pb, though seldom with some of them. Smaller ones, of up to about 7 meV per atom, also turned up with some of the other elements, most often Mo and W.", "caveats": ["Spin–orbit coupling, which is left out, may narrow this gap. In our tests on 186 insulators with lead, pooled over methods from PBE and r²SCAN to hybrids and G₀W₀, it took 0.3 eV off the gap in the median, and up to 1.4."]}, "notes": ["The dispersion term of r²SCAN+D4 can change abruptly with an atom's number of neighbours. As we scaled measured crystals' cells, this put steps of up to 13 meV per atom in the energies of some with Pb. We didn't check this crystal or its elements' references for such a step. One could make its cell and energy wrong."], "values": {"volume_Å3_per_atom": 23.87, "density_g_per_cm3": 5.19, "formation_energy_eV_per_atom": -0.744, "band_gap_eV": 2.63, "least_direct_gap_eV": 2.76, "magnetic_order": "none"}, "structure": {"cell": {"a": 12.751, "c": 6.165}, "sites": [["Pb", "8e", 0.0096, 0.3166, 0.4124], ["Ga", "8e", 0.1485, 0.7651, 0.9554], ["Ge", "2a", 0, 0, 0], ["S", "8e", 0.0193, 0.6413, 0.966], ["S", "8e", 0.093, 0.0944, 0.2336], ["S", "8e", 0.1915, 0.7955, 0.3083]], "relaxed_in": "r²SCAN+D4", "starting_structure": "a measured one from the Crystallography Open Database", "before_relaxation": {"space_group": "P-42_1c", "cell": {"a": 12.673, "c": 6.128}, "sites": [["Pb", "8e", 0.0106, 0.3139, 0.4118], ["Ga", "8e", 0.1482, 0.7645, 0.9509], ["Ge", "2a", 0, 0, 0], ["S", "8e", 0.0176, 0.6401, 0.9641], ["S", "8e", 0.0933, 0.0957, 0.2388], ["S", "8e", 0.1912, 0.797, 0.3044]]}}, "measured": ["Measured at an unlisted temperature: a = 12.673 Å and c = 6.128 Å (Chen et al., Inorganic Chemistry, 2013; COD 4335589). The relaxed volume is 1.9% larger. In the measured cell, the relaxed fractional coordinates put every atom within 0.04 Å of its measured place."], "notes_on_the_results": {"notes": ["Relaxed Pb₄Ga₄GeS₁₂: space group P-42_1c, 42 atoms in the primitive cell, 23.87 Å³ per atom, 5.19 g/cm³", "Neighbours: Pb has 5 S at 2.83 to 3.22 Å [2 more S at 3.42 to 3.47 Å]. Ga has 4 S (1 at 2.26 and 3 at 2.28 Å) [GaS₄ tetrahedron, angles 105 to 115°]. Ge has 4 S at 2.22 Å [GeS₄ tetrahedron, angles 99 to 115°]. S1 has 1 Ga at 2.28 Å and 3 Pb (1 at 2.83, 1 at 2.86 and 1 at 3.10 Å). S2 has 1 Ge at 2.22 Å, 1 Ga at 2.26 Å (Ge–S–Ga 105°) and 1 Pb at 3.22 Å. S3 has 2 Ga at 2.28 Å (110° apart) and 1 Pb at 3.00 Å. The shortest Pb–Ga distance is 3.54 Å, Ga–Ge 3.55 Å and Ga–Ga 3.73 Å.", "Formation energy: −0.744 eV per atom, from fcc Pb (space group Fm-3m), α-Ga (space group Cmce), Ge (space group Fd-3m) and orthorhombic S₈ (space group Fddd).", "Magnetism: no moments survive from a start with parallel spins.", "Band gap (r²SCAN+D4): 2.63 eV, indirect, from M to A. The least direct gap is 2.76 eV, at A. Spin–orbit coupling, which is left out, may narrow this gap. In our tests on 186 insulators with lead, pooled over methods from PBE and r²SCAN to hybrids and G₀W₀, it took 0.3 eV off the gap in the median, and up to 1.4."]}, "run_times": {"this_calculation": ["The learned potential PET-MAD, first guess at the structure, which DFT may not use (42 atoms): 26 s on 4 vCPUs (AMD EPYC).", "r²SCAN+D4 single point, 2 runs (42 atoms): 23 s (12 k-points, spin-polarised) and 38 s (54 k-points) on 16 vCPUs (AMD EPYC).", "r²SCAN+D4 relaxation (42 atoms, 12 k-points, 7 steps): 26 s on 16 vCPUs (AMD EPYC).", "r²SCAN+D4 single point with band energies, 3 runs (42 atoms, 12 k-points): from 17 s (bands at 9 k-points) to 35 s (bands at 35 k-points) on 16 vCPUs (AMD EPYC), summing to 85 s.", "Together these used 48 vCPU-minutes."]}}